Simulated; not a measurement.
{"formula": "MgRuSbO6", "space_group": "P4_2nm", "property": "orbital make-up of the electronic states", "method": {"name": "r²SCAN, with Löwdin's projections of the states", "program": "our DFT code", "known_error": "In our tests on 61 crystals, our DFT code and VASP agreed within 0.05 eV on a centre and 1 point on a share nine times in ten, but another choice of orbitals often changes a share by 10 to 60% of itself, and typically moves a centre by 0.1 eV, or by 0.3 for an early metal's d and 0.7 for a metal's p."}, "notes": ["Our DFT code projects the states on free atoms' orbitals, made orthogonal by Löwdin's method, and our own script averages over energy, so counts and shares are approximate.", "A shell's centre is the mean energy of the middle 80% of its filled states, over all its element's atoms, and its marks are the means around their 10% and 90% points. Its count includes its share of the bonds, so a formally empty shell has one too.", "What a shell has below the lowest energy that is counted, as in the 2s bands of N, O and F, is left out, so its count can be short.", "Energies are from the valence-band top, and states are counted down to −12 eV, or −17 for Sb 5s. A shell may have gaps between its marks, so its centre is a mean and needn't be a level. Weight in a distant band can pull a mark far out, and the centre too.", "The shares of the highest filled and the lowest empty state are means over any states that are degenerate with them. Those within 0.3 eV can differ, since a flatter band nearby can outweigh that state.", "The rest of the states lies in shells that aren't named, such as most elements' outer s, or in no orbital, as between the atoms. Most metals' empty p shells aren't projected on, so their neighbours' counts and shares take in part of that weight.", "These states are calculated without spin–orbit coupling, which would split Sb 5p.", "The remaining notes are on the crystal's structure and ground state.", "The magnetic orders were compared without spin–orbit coupling, which is strong on Ru, and can change which is lowest.", "r²SCAN can choose the wrong magnetic order, or give one to a crystal that really has none."], "caution": "The crystal's structure or ground state is in some doubt; see the notes after the results.", "structure": {"cell": {"a": 4.647, "c": 9.152}, "sites": [["Mg", "2a", 0, 0, 0], ["Ru", "2a", 0, 0, 0.3308], ["Sb", "2a", 0, 0, 0.6684], ["O", "4c", 0.1878, 0.1878, 0.4971], ["O", "4c", 0.1969, 0.1969, 0.1738], ["O", "4c", 0.2012, 0.2012, 0.8288]], "relaxed_in": "r²SCAN", "starting_structure": "a calculated one from the Alexandria database"}, "values": {"filled_shells": {"Ru 4d": {"electrons_per_atom": 5.5, "centre_eV": -4.23, "lower_mark_eV": -6.7, "upper_mark_eV": -0.6}, "Sb 5s": {"electrons_per_atom": 0.7, "centre_eV": -8.62, "lower_mark_eV": -9.0, "upper_mark_eV": -5.1}, "Sb 5p": {"electrons_per_atom": 1.0, "centre_eV": -5.32, "lower_mark_eV": -6.8, "upper_mark_eV": -2.6}, "O 2p": {"electrons_per_atom": 5.0, "centre_eV": -3.11, "lower_mark_eV": -6.3, "upper_mark_eV": -1.0}}, "shares_within_0.3_eV_of_the_valence_band_top_percent": {"O 2p": 65, "Ru 4d": 33, "the rest": 2}, "shares_within_0.3_eV_of_the_conduction_band_bottom_percent": {"Ru 4d": 67, "O 2p": 24, "Sb 5s": 4, "Sb 5p": 1, "the rest": 3}, "shares_of_the_highest_filled_state_percent": {"O 2p": 67, "Ru 4d": 31, "the rest": 2}, "shares_of_the_lowest_empty_state_percent": {"Ru 4d": 65, "O 2p": 24, "Sb 5s": 7, "the rest": 4}}, "ground_state": {"method": "r²SCAN", "program": "our DFT code", "energy_above_hull_meV_per_atom": 40, "magnetic_order": "antiferromagnetic"}, "notes_on_the_results": {"notes": ["The remaining notes are on the crystal's structure and ground state.", "Without a U, the gap in r²SCAN of a compound with moments on an open d shell can be several times too narrow."]}, "run_times": {"this_property": ["Our DFT code, r²SCAN single point with density of states (36 atoms, 5×5×5 k-mesh, 9×9×9 k-mesh for the density of states, spin-polarised): 3.1 min on 16 vCPUs (Intel Xeon)."]}}